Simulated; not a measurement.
{"formula": "NaOH", "space_group": "P2_1/m", "property": "spin–orbit splittings at the band edges", "method": {"name": "r²SCAN with spin–orbit coupling", "program": "dft", "known_error": "In our tests on 11 semiconductors with no atom heavier than tellurium, r²SCAN's split-off energies were typically 5% under the measured ones (in Carrier and Wei, arXiv:cond-mat/0403409), while its gaps are usually too narrow, and its spin splittings have had only one test against measurement (Sakano et al., arXiv:1205.3005)."}, "notes": ["The bands, and so the gap, were made self-consistent with spin–orbit coupling, with no atom moved.", "The crystal has an inversion, which with time reversal keeps every level twofold, so no band's spins are split.", "The remaining notes are on the crystal's structure and ground state.", "The gap in r²SCAN+rVV10 is typically 20 to 30% too narrow, by our tests."], "values": {"r²SCAN_gap_without_the_coupling_eV": 4.3, "r²SCAN_gap_with_the_coupling_eV": 4.3, "valence_top_at": "Γ", "conduction_bottom_at": "Γ", "valence_spin_splitting_meV": 0, "valence_spin_splitting_coefficient_α_eV_Å": 0, "conduction_spin_splitting_meV": 0, "conduction_spin_splitting_coefficient_α_eV_Å": 0}, "structure": {"cell": {"a": 3.328, "b": 3.47, "c": 5.14, "beta": 101.31}, "sites": [["Na", "2e", 0.1919, 0.25, 0.301], ["O", "2e", 0.2914, 0.25, 0.758], ["H", "2e", 0.5072, 0.25, 0.9131]], "relaxed_in": "r²SCAN+rVV10", "starting_structure": "a calculated one from the Materials Project"}, "ground_state": {"method": "r²SCAN+rVV10", "program": "dft", "energy_above_hull_meV_per_atom": 10, "magnetic_order": "none"}, "notes_on_the_results": {"notes": ["Without the coupling, neither edge is a threefold level that lies clear of the other bands, so no split-off energy is given.", "The remaining notes are on the crystal's structure and ground state.", "The crystal lies 10 meV per atom above another structure of this formula, one from the Materials Project in space group Pbcm."]}, "run_times": {"this_property": ["r²SCAN single point, 2 runs (6 atoms): 6 s (168 k-points) and 10 s (616 k-points) on 4 vCPUs (AMD EPYC).", "r²SCAN single point with band energies, 2 runs (6 atoms, 168 k-points): 6 s (bands at 6 k-points) and 10 s (bands at 272 k-points) on 4 vCPUs (AMD EPYC).", "r²SCAN+SOC single point with band energies (6 atoms, 168 k-points, with a search for the band edges over many further k-points): 5 s on 16 vCPUs (AMD EPYC).", "Together these used 3.5 vCPU-minutes."]}}